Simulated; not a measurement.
{"formula": "VCo5", "space_group": "Cmmm", "property": "orbital make-up of the electronic states", "method": {"name": "r²SCAN, with Löwdin's projections of the states", "program": "our DFT code", "known_error": "In our tests on 61 crystals, our DFT code and VASP agreed within 0.05 eV on a centre and 1 point on a share nine times in ten, but another choice of orbitals often changes a share by 10 to 60% of itself, and typically moves a centre by 0.1 eV, or by 0.3 for an early metal's d and 0.7 for a metal's p."}, "notes": ["Our DFT code projects the states on free atoms' orbitals, made orthogonal by Löwdin's method, and our own script averages over energy, so counts and shares are approximate.", "A shell's centre is the mean energy of the middle 80% of its filled states, over all its element's atoms, and its marks are the means around their 10% and 90% points. Its count includes its share of the bonds, so a formally empty shell has one too.", "Energies are from the Fermi level, and states are counted down to −12 eV, or −17 for V 3d. A shell may have gaps between its marks, so its centre is a mean and needn't be a level. Weight in a distant band can pull a mark far out, and the centre too.", "Densities of states are of both spins, and are converged to about 5%, except beside narrow peaks and in dips. Those at the Fermi level are averaged over about 0.1 eV, so beside a steep edge they take in its tail.", "The rest of the states lies in shells that aren't named, such as most elements' outer s, or in no orbital, as between the atoms. Most metals' empty p shells aren't projected on, so their neighbours' counts and shares take in part of that weight.", "The remaining notes are on the crystal's structure and ground state.", "r²SCAN puts the magnetic metals Cr, Fe and Co too low in energy beside many of their compounds, so one that has been made can seem unstable, most of all where that element is among its competing phases.", "r²SCAN can give a metal moments that are too large, or that the real one lacks, and can choose the wrong order."], "structure": {"cell": {"a": 3.508, "b": 10.745, "c": 3.515}, "sites": [["V", "2a", 0, 0, 0], ["Co", "2c", 0.5, 0, 0.5], ["Co", "4i", 0, 0.3319, 0], ["Co", "4j", 0, 0.1697, 0.5]], "relaxed_in": "r²SCAN", "starting_structure": "a calculated one from the Alexandria database"}, "values": {"filled_shells": {"V 3d": {"electrons_per_atom": 4.0, "centre_eV": -2.77, "lower_mark_eV": -4.9, "upper_mark_eV": -0.6}, "Co 3d": {"electrons_per_atom": 7.8, "centre_eV": -2.84, "lower_mark_eV": -4.8, "upper_mark_eV": -1.0}}, "states_at_the_fermi_level_per_eV_per_atom": 0.76, "mean_states_per_eV_per_atom_in_ranges_from_the_fermi_level": {"−1.5 to 0 eV": 1.03, "−0.3 to 0 eV": 0.75, "0 to 0.3 eV": 0.87, "0 to 1.5 eV": 1.4}, "shares_at_the_fermi_level_percent": {"Co 3d": 77, "V 3d": 15, "the rest": 9}, "states_at_the_fermi_level_per_eV_per_atom_of_its_element": {"V 3d": 0.67, "Co 3d": 0.7}}, "ground_state": {"method": "r²SCAN", "program": "our DFT code", "energy_above_hull_meV_per_atom": 55, "magnetic_order": "ferrimagnetic"}, "notes_on_the_results": {"notes": ["Within 1.5 eV of the Fermi level the density of states, per eV and atom and averaged over about 0.1 eV, is highest (1.67) at +1.25 eV. Within 1.5 eV of the Fermi level it is lowest (0.67) at −0.50 eV."]}, "run_times": {"this_property": ["Our DFT code, r²SCAN single point with density of states (6 atoms, 1,210 k-points, 7,600-point k-mesh for the density of states, spin-polarised): 64 s on 16 vCPUs (AMD EPYC)."]}}